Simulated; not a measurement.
{"formula": "La3TiN4", "space_group": "Pmn2_1", "property": "electric field gradients and quadrupole couplings", "method": {"name": "r²SCAN", "program": "dft", "known_error": "In our tests on 74 crystals, none a known magnet or with a U, 83 quadrupole couplings lay typically 10% from the measured ones, but small ones can be far off, and in four salts with nearly degenerate d orbitals Fe's Mössbauer splittings were mostly 1.6 to 3 times too large."}, "notes": ["The gradients are for atoms at rest. Vzz is the tensor's principal value of largest size. A coupling is the size of eQVzz/h, for the isotope's tabulated quadrupole moment Q (Stone, IAEA, INDC(NDS)-0833, 2021). A site's number counts its element's sites in the structure's order.", "The gradients are those of the magnetic state, whose order, uneven filling of the orbitals or slight distortion can give a site a gradient or an asymmetry that the structure's symmetry forbids. Where it makes a site's atoms differ, the largest is given. An NQR line leaves out the hyperfine field of that order, which would split it."], "caution": "Some of these results are doubtful; see the notes after them.", "structure": {"cell": {"a": 7.585, "b": 7.051, "c": 5.593}, "sites": [["La", "2a", 0, 0.1288, 0], ["La", "4b", 0.2424, 0.3429, 0.4937], ["Ti", "2a", 0, 0.8251, 0.5223], ["N", "2a", 0, 0.0994, 0.4763], ["N", "2a", 0, 0.8053, 0.8636], ["N", "4b", 0.2228, 0.6985, 0.4381]], "relaxed_in": "r²SCAN", "starting_structure": "a calculated one from the Alexandria database"}, "values": {"sites": {"La1": {"Vzz_1e21_V_per_m2": -7.07, "asymmetry": 0.72, "isotope": "139La", "quadrupole_coupling_size_MHz": 35.2, "highest_NQR_line_MHz": 7.13}, "La2": {"Vzz_1e21_V_per_m2": -9.7, "asymmetry": 0.28, "isotope": "139La", "quadrupole_coupling_size_MHz": 48.3, "highest_NQR_line_MHz": 10.3}, "Ti": {"Vzz_1e21_V_per_m2": 3.54, "asymmetry": 0.21, "isotope": "49Ti", "quadrupole_coupling_size_MHz": 21.2, "highest_NQR_line_MHz": 4.51}, "N1": {"Vzz_1e21_V_per_m2": -1.7, "asymmetry": 0.75, "Vzz_axis": "towards a neighbouring Ti", "isotope": "14N", "quadrupole_coupling_size_MHz": 0.841, "highest_NQR_line_MHz": 0.788}, "N2": {"Vzz_1e21_V_per_m2": 0.67, "asymmetry": 0.58, "Vzz_axis": "at 83° to its shortest bond (to Ti)", "isotope": "14N", "quadrupole_coupling_size_MHz": 0.329, "highest_NQR_line_MHz": 0.295}, "N3": {"Vzz_1e21_V_per_m2": 1.47, "asymmetry": 0.09, "Vzz_axis": "at 84° to its shortest bond (to Ti)", "isotope": "14N", "quadrupole_coupling_size_MHz": 0.726, "highest_NQR_line_MHz": 0.56}}}, "ground_state": {"method": "r²SCAN", "program": "dft", "energy_above_hull_meV_per_atom": 93, "magnetic_order": "ferromagnetic", "kind_of_order_is_decided_in_this_method": false}, "notes_on_the_results": {"notes": ["By Löwdin's projections, N1's p orbital along the axis of Vzz holds 1.40 electrons, and the two across it 1.40 each on average; N2's p orbital along the axis of Vzz holds 1.37 electrons, and the two across it 1.37 each on average; N3's p orbital along the axis of Vzz holds 1.38 electrons, and the two across it 1.41 each on average. These counts move charge from anions to cations, so they compare only between sites with like neighbours, and to about 0.03 electron. In our tests an imbalance of under 0.2 electron followed the gradient poorly.", "At La1, La2 and Ti, a coarser mesh of k-points may change the gradient by up to a quarter, or by 0.04 × 10²¹ V/m² where it is small.", "The remaining notes are on the crystal's structure and ground state.", "The magnetic order is undecided, since a rougher run with opposed spins, which are slight within the atomic spheres, ended near or below parallel spins and wasn't followed up. DFT often gives a metal weak moments that the real one lacks, so this one's may not be real."]}, "run_times": {"this_property": ["r²SCAN single point with electric field gradients, 2 runs (16 atoms, spin-polarised): 76 s (300 k-points) and 1.9 min (630 k-points) on 16 vCPUs (AMD EPYC).", "r²SCAN single point (16 atoms, 300 k-points, spin-polarised): 87 s on 16 vCPUs (AMD EPYC).", "Together these used 74 vCPU-minutes."]}}